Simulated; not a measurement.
{"material": "amorphous Zn₅₃Al₂₄In₂₃ oxide", "nominal_atomic_percent": {"Al": 10.74, "In": 10.29, "O": 55.26, "Zn": 23.71}, "how_its_cells_were_made": "The learned potential PET-MAD-S 1.6 cooled 6 melts of about 100 atoms (starting temperature 2800 to 3900 K) at 62 to 86 K/ps, with its pressure corrected to DFT's, to 45% of their starting temperature, and then to 300 K in a few ps. VASP, in r²SCAN+rVV10 without spin, then relaxed each glass's atoms and volume at 0 K. Springs kept the hot anions from pairing. So fast a quench leaves more disorder than a real glass has, and the composition may really crystallise or unmix.", "cell": "Number 6 of 6. One cell's values scatter about the glass's.", "atoms_in_the_cell": {"Al": 10, "In": 10, "O": 53, "Zn": 23}, "structure": {"method": "A learned potential's quench, last relaxed in r²SCAN+rVV10 by our DFT code.", "cubic_cell_side_angstrom": 10.634, "positions_angstrom": {"Al": [[6.68, 8.42, 1.98], [0.55, 0.69, 7.49], [8.29, 4.97, 5.37], [7.78, 10.53, 7.71], [0.54, 0.15, 0.17], [8.51, 0.17, 0.66], [5.64, 8.86, 9.59], [2.47, 6.02, 8.4], [4.58, 4.54, 2.5], [10.41, 7.02, 4.09]], "In": [[2.61, 2.1, 9.45], [0.75, 3.75, 6.63], [10.46, 3.25, 0.81], [1.08, 7.33, 1.07], [9.04, 5.93, 1.8], [3.37, 1.96, 5.89], [3.59, 9.22, 1.65], [4.91, 3.85, 8.48], [6.56, 5.99, 10.58], [9.64, 5.5, 8.75]], "O": [[6.13, 0.81, 4.45], [5.0, 5.12, 0.91], [4.12, 9.46, 9.02], [2.34, 3.84, 5.29], [7.12, 6.73, 1.9], [9.9, 1.14, 1.24], [9.94, 8.12, 5.35], [0.47, 3.07, 2.88], [9.58, 3.42, 9.44], [2.2, 7.79, 7.63], [5.94, 7.22, 9.05], [4.18, 0.6, 1.48], [1.99, 2.08, 7.47], [7.66, 3.48, 4.75], [3.01, 7.09, 1.8], [1.36, 6.31, 4.31], [7.17, 9.67, 9.17], [4.63, 1.98, 9.34], [2.2, 6.88, 9.95], [8.38, 3.91, 1.42], [1.52, 1.83, 0.53], [6.24, 8.69, 3.64], [7.74, 9.78, 1.81], [10.29, 2.02, 6.59], [0.93, 5.35, 7.86], [9.24, 5.68, 4.05], [3.94, 10.62, 6.13], [7.12, 6.24, 5.88], [4.01, 5.61, 7.45], [9.49, 7.47, 7.91], [1.08, 10.15, 6.21], [9.55, 10.43, 7.64], [7.3, 1.58, 7.47], [7.37, 9.52, 6.31], [5.47, 3.09, 2.81], [2.89, 1.33, 3.91], [2.89, 4.12, 2.19], [3.2, 9.0, 3.67], [4.84, 7.94, 5.97], [4.55, 5.66, 3.95], [0.28, 5.31, 0.93], [9.69, 9.8, 10.45], [2.97, 4.31, 9.41], [8.65, 6.55, 10.3], [9.24, 0.31, 4.11], [9.2, 4.54, 6.83], [4.96, 3.23, 6.39], [6.78, 4.4, 9.18], [7.32, 1.39, 0.22], [1.66, 9.43, 0.67], [1.24, 0.24, 9.11], [10.22, 7.62, 2.44], [5.46, 8.67, 0.72]], "Zn": [[4.79, 1.29, 3.18], [5.63, 6.77, 7.26], [3.1, 5.4, 0.48], [3.66, 8.99, 7.13], [5.57, 9.73, 5.38], [2.29, 8.92, 9.39], [6.58, 2.2, 5.75], [10.12, 1.64, 3.36], [5.88, 7.02, 4.49], [5.45, 1.15, 0.19], [1.53, 4.54, 3.58], [8.24, 7.79, 6.41], [2.36, 2.2, 2.28], [7.73, 3.12, 10.25], [2.39, 10.19, 4.82], [8.8, 2.71, 7.61], [9.74, 10.11, 5.67], [3.03, 7.1, 3.78], [8.84, 8.43, 9.46], [0.5, 8.1, 6.92], [7.52, 10.36, 3.67], [7.34, 3.35, 2.9], [3.99, 4.87, 5.64]]}}, "density": {"method": "The volume that VASP's r²SCAN+rVV10 gave after the learned potential's quench.", "known_error": "It was 4% from the measured density (root mean square) in 45 oxide glasses and dense films.", "g_per_cm3": 5.21}, "thermal_conductivity": {"method": "Calculated by the harmonic theory of Allen and Feldman, in r²SCAN+rVV10 without spin, by our plane-wave PAW DFT code. That relaxed the cell's atoms again at its volume, to 0.003 eV/Å, and found its force constants by perturbation theory, at 500 eV and Γ. They were interpolated to 4×4×4 wavevectors, with the long-ranged forces of the Born charges. A mode's diffusivity sums its couplings to the others by the heat flux, and we gave that sum's delta function a Gaussian's standard deviation of 1.1 meV, which is four spacings of the lower half of the modes. The modes have Bose–Einstein statistics, and the structure is frozen at every temperature. Anharmonicity, the long free paths of sound waves, any electrons' heat and a film's interfaces are left out.", "known_error": "It usually reads low, and it failed its check on films. For about 55 bulk oxide glasses at room temperature, it gave a median 0.8 of the measured value, and 0.65 to 1.1 for eight in ten. About a quarter of those were measured as diffusivities, which we multiplied by our own heat capacities. For 19 oxide and nitride films the median was 0.8 too, but that range was 0.5 to 1.6, and it predicted the changes between one laboratory's films no better than assuming none. In–Zn and In–Ga–Zn oxides read 0.45 to 0.75, and no oxide of Hf or Zr could be checked. Other temperatures are nearly unchecked, and the cold values can be much lower still, as Si₃N₄'s was at 100 K.", "at_300_k_w_per_m_k": 0.724, "along_x_y_and_z_at_300_k_w_per_m_k": [0.72, 0.734, 0.718], "by_temperature_w_per_m_k": {"100 K": 0.416, "150 K": 0.54, "200 K": 0.625, "250 K": 0.683, "300 K": 0.724, "400 K": 0.775, "500 K": 0.802, "600 K": 0.819}}, "dielectric_response": {"method": "Perturbation theory in r²SCAN+rVV10 by our DFT code, on a shifted 2×2×2 mesh, with the ions' part from the harmonic modes at Γ. One soft mode can dominate that part in a cell.", "known_error": "These weren't themselves checked against measurements. In 356 oxide cells both constants were a median 2% above those of a method in VASP, whose static constant erred by about 25% against measured oxides. That one was 1.6 to 1.8 times too high for five of nine films with much La or Zr, and only 0.4 to 0.6 of the four highest measured constants, those of Nb₂O₅, SrTa₂O₆, LaLuO₃ and a bismuth borate.", "electronic_dielectric_constant": 3.76, "static_dielectric_constant": 11.8, "mean_born_charges_e": {"Al": 2.72, "In": 3.06, "O": -1.98, "Zn": 2.06}}, "run_times": ["r²SCAN+rVV10 relaxation, perturbation theory with a field and Allen–Feldman sums in our DFT code (96 atoms): 498 s on 16 vCPUs (AMD EPYC)."]}